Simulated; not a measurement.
{"formula": "NiPtZn", "space_group": "C2/m", "property": "orbital make-up of the electronic states", "method": {"name": "r²SCAN, with Löwdin's projections of the states", "program": "our DFT code", "known_error": "In our tests on 61 crystals, our DFT code and VASP agreed within 0.05 eV on a centre and 1 point on a share nine times in ten, but another choice of orbitals often changes a share by 10 to 60% of itself, and typically moves a centre by 0.1 eV, or by 0.3 for an early metal's d and 0.7 for a metal's p."}, "notes": ["Our DFT code projects the states on free atoms' orbitals, made orthogonal by Löwdin's method, and our own script averages over energy, so counts and shares are approximate.", "A shell's centre is the mean energy of the middle 80% of its filled states, over all its element's atoms, and its marks are the means around their 10% and 90% points. Its count includes its share of the bonds, so a formally empty shell has one too.", "In our tests against measurement (in arXiv:1505.05245 and arXiv:2007.11150), r²SCAN put the d states of Zn and Cd 1.6 to 3.2 eV too high.", "Energies are from the Fermi level, and states are counted down to −12 eV, or −17 for Zn 3d. A shell may have gaps between its marks, so its centre is a mean and needn't be a level. Weight in a distant band can pull a mark far out, and the centre too.", "Densities of states are of both spins, and are converged to about 5%, except beside narrow peaks and in dips. Those at the Fermi level are averaged over about 0.1 eV, so beside a steep edge they take in its tail.", "The rest of the states lies in shells that aren't named, such as most elements' outer s, or in no orbital, as between the atoms. Most metals' empty p shells aren't projected on, so their neighbours' counts and shares take in part of that weight.", "These states are calculated without spin–orbit coupling, which would split Pt 5d.", "The remaining notes are on the crystal's structure and ground state.", "r²SCAN can give a metal moments that are too large, or that the real one lacks, and can choose the wrong order."], "values": {"filled_shells": {"Ni 3d": {"electrons_per_atom": 8.9, "centre_eV": -1.67, "lower_mark_eV": -3.8, "upper_mark_eV": -0.6}, "Pt 5d": {"electrons_per_atom": 9.2, "centre_eV": -3.5, "lower_mark_eV": -6.0, "upper_mark_eV": -1.2}, "Zn 3d": {"electrons_per_atom": 10.0, "centre_eV": -7.27, "lower_mark_eV": -7.7, "upper_mark_eV": -6.1}}, "states_at_the_fermi_level_per_eV_per_atom": 0.52, "mean_states_per_eV_per_atom_in_ranges_from_the_fermi_level": {"−1.5 to 0 eV": 1.45, "−0.3 to 0 eV": 0.66, "0 to 0.3 eV": 0.45, "0 to 1.5 eV": 0.35}, "shares_at_the_fermi_level_percent": {"Ni 3d": 57, "Pt 5d": 21, "Zn 3d": 1, "the rest": 21}, "states_at_the_fermi_level_per_eV_per_atom_of_its_element": {"Ni 3d": 0.88, "Pt 5d": 0.33, "Zn 3d": 0.013}}, "structure": {"cell": {"a": 8.029, "b": 3.841, "c": 5.221, "beta": 103.66}, "sites": [["Ni", "2a", 0, 0, 0], ["Ni", "2c", 0, 0, 0.5], ["Pt", "4i", 0.3356, 0, 0.1766], ["Zn", "4i", 0.3372, 0, 0.6704]], "relaxed_in": "r²SCAN", "starting_structure": "a calculated one from the Alexandria database"}, "ground_state": {"method": "r²SCAN", "program": "our DFT code", "energy_above_hull_meV_per_atom": 63, "magnetic_order": "ferromagnetic"}, "notes_on_the_results": {"notes": ["Within 1.5 eV of the Fermi level the density of states, per eV and atom and averaged over about 0.1 eV, is highest (2.40) at −1.15 eV. It stays above half of that from −2.03 to −0.68 eV, which reaches beyond those 1.5 eV. Within 1.5 eV of the Fermi level it is lowest (0.26) at +0.95 eV."]}, "run_times": {"this_property": ["Our DFT code, r²SCAN single point with density of states (6 atoms, 700 k-points, 4,693-point k-mesh for the density of states, spin-polarised): 67 s on 16 vCPUs (Intel Xeon)."]}}